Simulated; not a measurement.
{"formula": "NaSmS2", "space_group": "R-3m", "property": "relaxed structure and formation energy", "method": {"name": "r²SCAN", "program": "our DFT code", "known_error": "On compounds of trivalent lanthanides with 4f in the core in our tests, it missed measured volumes by 1.5% and five formation enthalpies by 0.1 eV per atom on average. Its competing phases and elements may have used one too. Put on one zero, their energies agreed within 0.13 meV per atom in nine of ten, but about one magnetic run in fifty ended in another state."}, "notes": ["A learned potential took the relaxation's first steps, and DFT finished it. No distortion of lower symmetry was looked for, except any that an order of spins or orbitals brings, so the crystal may be unstable against one.", "The hull is built from a list of measured and predicted phases of these elements, in the same method. Most of those were relaxed by a learned potential and then loosely by DFT, which in a few left the potential's cell as it was.", "The formation energy is relative to bcc Na, rhombohedral Sm and orthorhombic S₈.", "Sm is calculated as trivalent, with its 4f electrons held in the core, so their moment and levels are left out. Its PAW file is pslibrary's, regenerated with an added f projector that was set by agreement with VASP.", "Holding 4f in the core leaves false steps in formation energy from one lanthanide to the next. The energy above the hull mostly cancels these steps. A frozen 4f shell overstates the lanthanides' contraction. In our r²SCAN tests against measured cells, insulators' volumes were typically 2% too large with Pr or Nd and 1 to 2% too small with Dy to Tm, against 0.5% too large with Y, La or Lu. Sm's empty 4f level may really lie below the conduction band, and narrow the gap.", "The gap in r²SCAN is usually too narrow, unless a real 4f level lies inside it."], "structure": {"cell": {"a": 4.063, "c": 19.901}, "sites": [["Na", "3a", 0, 0, 0], ["Sm", "3b", 0, 0, 0.5], ["S", "6c", 0, 0, 0.2443]], "relaxed_in": "r²SCAN", "before_relaxation": {"source": "a calculated one from the Materials Project", "space_group": "R-3m", "cell": {"a": 4.061, "c": 19.858}, "sites": [["Na", "3a", 0, 0, 0], ["Sm", "3b", 0, 0, 0.5], ["S", "6c", 0, 0, 0.2446]]}}, "values": {"formation_energy_eV_per_atom": -2.111, "energy_above_hull_meV_per_atom": 0, "band_gap_eV": 2.57, "gap_is_direct": false, "least_direct_gap_eV": 3.25, "density_g_per_cm3": 4.16, "volume_Å3_per_atom": 23.71, "magnetic_order_without_4f_moments": "none", "dimensions_of_bonding": 3, "is_polar": false, "nearest_neighbours_Å": {"Sm–S": 2.81, "Na–S": 2.94}, "neighbours": {"Na": "6 S at 2.94 Å [NaS₆ octahedron]", "Sm": "6 S at 2.81 Å [SmS₆ octahedron]", "S": "3 Sm at 2.81 Å and 3 Na at 2.94 Å"}, "lowest_mixture_of_other_formulas": [{"formula": "NaSm5S8", "space_group": "I-4", "share_of_atoms": 0.7, "formation_energy_eV_per_atom": -2.31, "structure_is_by_analogy": true}, {"formula": "Na2S", "space_group": "Fm-3m", "share_of_atoms": 0.3, "formation_energy_eV_per_atom": -1.274, "structure_is_from": "the Materials Project"}], "energy_above_that_mixture_meV_per_atom": -112}, "notes_on_the_results": {"notes": ["Through its 6 S, Na shares edges with 6 Na and 6 Sm, and corners with 6 Sm. Through its 6 S, Sm shares edges with 6 Na and 6 Sm, and corners with 6 Na.", "Learned potentials relaxed some other structures of this formula and put them higher, and DFT didn't calculate them, so one may still be lower. The nearest is in space group I4_1/amd, and is estimated to lie about 15 meV per atom higher.", "The relaxed crystal is itself among the listed phases, one from the Materials Project, and the Materials Project or the COD lists a sample in its space group.", "No moments survive from a start with parallel spins.", "The band gap is indirect, from Γ to the zone-boundary point k = (0, 0.5, 1). The least direct gap lies at the zone-boundary point k = (0, 0.5, 1). Here k is in the reciprocal axes of the conventional cell."]}, "run_times": {"relaxation_and_ground_state": ["The learned potential PET-OMat, first guess at the structure, which DFT may not use (4 atoms): 7 s on 4 vCPUs (AMD EPYC).", "Our DFT code, r²SCAN single point, 2 runs (4 atoms): 5 s (500 k-points) and 6 s (108 k-points, spin-polarised) on 4 vCPUs (AMD EPYC).", "Our DFT code, r²SCAN relaxation (4 atoms, 108 k-points, 5 steps): 6 s on 4 vCPUs (AMD EPYC).", "Our DFT code, r²SCAN single point with band energies, 2 runs (4 atoms, 108 k-points): 5 s (bands at 68 k-points) and 5 s (bands at 8 k-points) on 4 vCPUs (AMD EPYC).", "Together these used 2.3 vCPU-minutes."]}}